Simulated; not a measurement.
{"formula": "Ba3Gd2O7", "space_group": "I4/mmm", "property": "optical response and colour of a metal", "method": {"name": "r²SCAN", "program": "dft", "known_error": "In our tests on 21 metals, its reflectance near 633 nm missed the measured one by 4 percentage points in the median, but by 19 to 28 in copper, TiN and AuAl₂, and in an earlier test by 38 in VN."}, "notes": ["The spectrum is that of independent particles, without local fields or spin–orbit coupling. The free electrons' damping isn't calculated, but taken as 0.1 eV. The transitions between bands are smeared by 0.1 eV, and their lifetimes, which would smooth peaks and dips, are left out.", "A reflectance is a flat surface's at normal incidence, and the colour is that of its mirror reflection in daylight. They and ε are means over polarisations. The film is free-standing and has that mean ε, and the sunlight is AM1.5G. The sphere is far smaller than the wavelength, and a value for a range is a mean over photon energy. The dip is the lowest clear local minimum from 390 to 750 nm, and its place is only rough.", "These are the figures of the magnetic order that is given, and can change much with that order. The plasma energy and colour can be far off if the moments are false. r²SCAN misplaces the f levels of Gd, so the transitions from or to them are unreliable.", "The lowest plasmon is taken as the first energy at which ε₁ rises through zero with an ε₂ under 2, or under 5 if that zero is sharp. The strongest peak of energy loss can lie far higher.", "The remaining notes are on the crystal's structure and ground state.", "Without a U, r²SCAN can turn an insulating oxide or halide with moments into a metal.", "r²SCAN can give a metal moments that are too large, or that the real one lacks, and can choose the wrong order."], "caution": "Some of these results are doubtful; see the notes after them.", "structure": {"cell": {"a": 4.403, "c": 22.027}, "sites": [["Ba", "2a", 0, 0, 0], ["Ba", "4e", 0, 0, 0.1847], ["Gd", "4e", 0, 0, 0.4002], ["O", "2b", 0, 0, 0.5], ["O", "4e", 0, 0, 0.2999], ["O", "8g", 0, 0.5, 0.0982]], "relaxed_in": "r²SCAN", "starting_structure": "a calculated one from the Alexandria database"}, "values": {"unscreened_plasma_energy_of_free_electrons_eV": 2.62, "least_unscreened_plasma_energy_over_polarisations_eV": 0.04, "polarisation_of_plasmon_and_onset": "across c", "lowest_plasmon_eV": 1.71, "interband_onset_eV": 0.8, "width_of_clear_window_above_plasmon_eV": 3.57, "reflectance_percent": {"450 nm": 4, "550 nm": 21, "633 nm": 33, "650 nm": 34}, "permittivity_at_633_nm": {"ε1": -0.62, "ε2": 0.78}, "dip_in_reflectance": {"wavelength_nm": 490, "reflectance_percent": 3}, "interband_ε2": {"0.5 eV": 0.77, "0.75 eV": 20, "1 eV": 17, "1.25 eV": 4.8, "1.5 eV": 2.1, "2 eV": 0.66, "3 eV": 0.2, "5 eV": 0.09}, "plasmonic_quality_−ε1/ε2_at_633_nm": 0.8, "colour_CIELAB": {"L*": 52, "a*": 8, "b*": 50, "C*": 50}, "sunlight_absorbed_by_an_opaque_piece_percent": 59, "daylight_through_a_10_nm_film_percent": 94, "width_of_hyperbolic_range_eV": 0.41, "absorption_of_a_small_sphere_in_water_um2_per_um3": {"400 to 700 nm": 16, "700 to 1350 nm": 27}, "mean_interband_ε2_from_800_to_2500_nm": 9.8}, "ground_state": {"method": "r²SCAN", "program": "dft", "energy_above_hull_meV_per_atom": 100, "magnetic_order": "ferromagnetic", "kind_of_order_is_decided_in_this_method": false}, "notes_on_the_results": {"notes": ["The free electrons' plasma energy is 2.62 eV (3.2 across c and 0.0 along c). The plasmon is given for light polarised across c, where the crystal conducts best. With the transitions between bands, the lowest plasmon lies at 1.71 eV, where that polarisation's ε₁ rises through zero and ε₂, with the free electrons' part, is 1.1. By axis, the lowest plasmons are: 1.71 eV across c and 2.43 eV along c.", "Up to 8 eV, the mean ε₂ of the transitions between bands has a local peak of 21 at 0.8 eV. For light polarised across c, the ε₂ of the transitions between bands first reaches 1 at 0.80 eV. It stays under 1 from the plasmon up to 5.28 eV, which is a clear window of 3.57 eV.", "At 633 nm, by axis, ε is 0.67 + 0.90i across c and −3.2 + 0.54i along c. Depending on the polarisation, it reflects 6% across c and 87% along c, a contrast of 81 points.", "Between 0.5 and 5 eV, a small sphere of it in water absorbs with its most prominent peak at 1.94 eV, where its cross-section for each volume is 126 μm² per μm³ and ε is −3.5 + 0.58i for the polarisation that absorbs most. The sphere's plasmon needs ε₁ near −3.5 and a small ε₂.", "From 0.3 eV, the lowest energy that is looked at, to 0.71 eV the crystal is hyperbolic: ε₁ is negative for one polarisation and positive for another, and in both larger in size than ε₂. The loss matters least at 0.60 eV, where ε is −23 + 5.0i across c and 54 + 11i along c. Its upper end is set by the positive ε₁, and just beyond it ε is 51 + 51i along c. The next widest such range is from 2.03 to 2.37 eV.", "Along the direction that has next to no free electrons, ε₁ is negative near 1.8 eV, just above a strong transition between bands. Local fields would move that resonance up, and its lifetime, which the smearing here gives no far tail, would weaken it. So a contrast, a colour or a hyperbolic range that rests on it is unreliable.", "The remaining notes are on the crystal's structure and ground state.", "The magnetic order is undecided, since the lowest states are too close to rank with confidence."]}, "run_times": {"this_property": ["r²SCAN single point with independent-particle optics (12 atoms, 512 k-points, 102 empty bands, spin-polarised): 39 min on 16 vCPUs (AMD EPYC)."]}}